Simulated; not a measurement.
{"formula": "GeS", "space_group": "P6_3mc", "property": "orbital make-up of the electronic states", "method": {"name": "r²SCAN+rVV10, with Löwdin's projections of the states", "program": "our DFT code", "known_error": "In our tests on 61 crystals, our DFT code and VASP agreed within 0.05 eV on a centre and 1 point on a share nine times in ten, but another choice of orbitals often changes a share by 10 to 60% of itself, and typically moves a centre by 0.1 eV, or by 0.3 for an early metal's d and 0.7 for a metal's p."}, "notes": ["Our DFT code projects the states on free atoms' orbitals, made orthogonal by Löwdin's method, and our own script averages over energy, so counts and shares are approximate.", "A shell's centre is the mean energy of the middle 80% of its filled states, over all its element's atoms, and its marks are the means around their 10% and 90% points. Its count includes its share of the bonds, so a formally empty shell has one too.", "Energies are from the valence-band top, and states are counted down to −17 eV. A shell may have gaps between its marks, so its centre is a mean and needn't be a level. Weight in a distant band can pull a mark far out, and the centre too.", "The shares of the highest filled and the lowest empty state are means over any states that are degenerate with them. Those within 0.3 eV can differ, since a flatter band nearby can outweigh that state.", "The rest of the states lies in shells that aren't named, such as most elements' outer s, or in no orbital, as between the atoms."], "caution": "The crystal's structure or ground state is in some doubt; see the notes after the results.", "structure": {"cell": {"a": 3.485, "c": 8.922}, "sites": [["Ge", "2a", 0, 0, 0], ["S", "2b", "1/3", "2/3", 0.1505]], "relaxed_in": "r²SCAN+rVV10", "starting_structure": "a calculated one from the Alexandria database"}, "values": {"filled_shells": {"Ge 4s": {"electrons_per_atom": 1.8, "centre_eV": -7.27, "lower_mark_eV": -12.6, "upper_mark_eV": -1.8}, "Ge 4p": {"electrons_per_atom": 2.0, "centre_eV": null, "lower_mark_eV": null, "upper_mark_eV": -1.8}, "S 3p": {"electrons_per_atom": 4.4, "centre_eV": -4.13, "lower_mark_eV": -8.1, "upper_mark_eV": -1.8}}, "shares_within_0.3_eV_of_the_valence_band_top_percent": {"S 3p": 60, "Ge 4s": 24, "Ge 4p": 13, "the rest": 3}, "shares_within_0.3_eV_of_the_conduction_band_bottom_percent": {"Ge 4p": 59, "S 3p": 20, "Ge 4s": 5, "the rest": 15}, "shares_of_the_highest_filled_state_percent": {"S 3p": 64, "Ge 4s": 28, "Ge 4p": 6, "the rest": 2}, "shares_of_the_lowest_empty_state_percent": {"Ge 4p": 61, "S 3p": 18, "Ge 4s": 5, "the rest": 16}}, "ground_state": {"method": "r²SCAN+rVV10", "program": "our DFT code", "energy_above_hull_meV_per_atom": 85, "magnetic_order": "none"}, "notes_on_the_results": {"notes": ["Part of Ge 4p lies far down, among the s bands, which pull its lower mark down to −13.7 eV, and can pull its centre too, which comes out at −4.83 eV, so neither is given as a value.", "The remaining notes are on the crystal's structure and ground state.", "Another structure of this formula, a measured one (COD 2107064) in space group Pnma, lies 65 meV per atom below the crystal.", "At its size, the gap in r²SCAN+rVV10 is typically 20 to 40% too narrow, by our tests, and can be under half the real one."]}, "run_times": {"this_property": ["Our DFT code, r²SCAN+rVV10 single point with density of states (4 atoms, 400 k-points, 2,268-point k-mesh for the density of states): 22 s on 4 vCPUs (AMD EPYC)."]}}